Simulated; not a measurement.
{"formula": "Ca4Al6WO16", "space_group": "I-43m", "property": "the elastic constants, and the bulk, shear and Young's moduli", "method": {"name": "small strains, starting from the crystal as relaxed in r²SCAN+D4", "program": "our DFT code", "run_in": "r²SCAN+D4", "as_run": ["Our DFT code strained the relaxed crystal, in r²SCAN+D4."], "in_general": "The cell is strained slightly along each independent direction, its atoms are relaxed, and the elastic constants are read from the stresses, in the ground state's own method and magnetic order. The moduli are Hill's means for a dense polycrystal at 0 K. They say how a perfect crystal gives at first, and nothing of when it yields or breaks. Our DFT code, VASP or ABINIT gives the forces and stresses, and our own scripts fit the constants to them. Outside our DFT code they also relax the atoms, and they correct VASP's stress for its cutoff."}, "notes": ["Our DFT code strained the relaxed crystal, in r²SCAN+D4."], "structure": {"cell": {"a": 9.336}, "sites": [["Ca", "8c", 0.2507, 0.2507, 0.2507], ["Al", "12d", 0.25, 0.5, 0], ["W", "2a", 0, 0, 0], ["O", "8c", 0.1097, 0.1097, 0.1097], ["O", "24g", 0.1539, 0.1539, 0.5433]], "relaxed_in": "r²SCAN+D4", "starting_structure": "a calculated one from the Materials Project"}, "values": {"bulk_modulus_in_GPa": 90, "shear_modulus_in_GPa": 36, "Young's_modulus_in_GPa": 96}, "notes_on_the_results": {"notes": ["Elastic constants in GPa (atoms relaxed under strains of about 1%): C₁₁ = 115, C₁₂ = 77.1, C₄₄ = 56.6.", "A polycrystal, by Hill's mean: bulk modulus 89.6 GPa, shear modulus 36.5 GPa, Young's modulus 96.4 GPa, Poisson's ratio 0.32.", "A scan of these strained cells with the program dftd4 found no sharp step in D4."]}, "run_times": {"this_calculation": ["Our DFT code, r²SCAN+D4 relaxation in a fixed cell for the elastic constants, 3 runs (27 atoms, 4×4×4 k-mesh): from 14 s (2 steps) to 64 s (5 steps) on 16 vCPUs, summing to 95 s.", "dftd4, D4 dispersion coefficients under strain (27 atoms): 2 s on 4 vCPUs (AMD EPYC).", "Together these used 25 vCPU-minutes."]}}